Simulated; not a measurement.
{"formula": "ZrAl8C7", "space_group": "R-3m", "property": "vacancy", "of": {"defect": "Al vacancy", "site": ["Al", "6c", 0, 0, 0.1839], "charge": 0}, "method": {"name": "r²SCAN supercell, relaxed in a fixed cell", "program": "dft", "known_error": "In 25 pure metals the vacancy's energy was 0.3 eV from the measured one on average and up to 1.1 eV off; no alloy or metallic compound was checked, and of magnetic compounds only two oxides, whose O vacancies were 0.3 and 0.9 eV too high."}, "notes": ["It is in a supercell of 112 atoms that repeats every 8.8 Å.", "In the compound the chemical potential of Al is at most its element's, and wherever it is lower, the vacancy costs less by as much.", "An element's sites are numbered in the order in which the structure lists them."], "caution": "Some of these results are doubtful; see the notes after them.", "structure": {"cell": {"a": 3.343, "c": 57.826}, "sites": [["Zr", "3a", 0, 0, 0], ["Al", "6c", 0, 0, 0.1839], ["Al", "6c", 0, 0, 0.2544], ["Al", "6c", 0, 0, 0.3733], ["Al", "6c", 0, 0, 0.4438], ["C", "3b", 0, 0, 0.5], ["C", "6c", 0, 0, 0.217], ["C", "6c", 0, 0, 0.3095], ["C", "6c", 0, 0, 0.4066]], "relaxed_in": "r²SCAN", "starting_structure": "a calculated one from the Materials Cloud three-dimensional crystals database, as copied in the data set Massive Atomic Diversity"}, "values": {"formation_energy_with_its_atom_put_in_its_element_eV": 4.5, "the_same_with_no_atom_moved_eV": 6.19, "element_as": "fcc Al (space group Fm-3m)", "change_of_net_moment_muB": null}, "ground_state": {"method": "r²SCAN", "program": "dft", "energy_above_hull_meV_per_atom": 11, "magnetic_order": "none"}, "notes_on_the_results": {"notes": ["Of the sites that DFT relaxed, the cheapest is Al1.", "Relaxing moves the nearest atoms: 4 C by 0.16 Å outwards on average.", "A learned potential (PET-OMat) gave DFT its first guess, and found no other low minimum by pushing the atoms around this vacancy. Further sites were relaxed only with that potential, which puts Al3, Al2 and Al4 higher, though it can misrank them.", "It came out with a moment of 1.2 μB, which isn't settled, since r²SCAN gives false moments to some non-magnetic metals.", "The remaining notes are on the crystal's structure and ground state.", "The ground state's bands, in r²SCAN, touch or overlap only slightly, and that functional can close a real gap."]}, "run_times": {"this_property": ["Choice of a supercell: 2 s on 16 vCPUs (AMD EPYC).", "The learned potential PET-OMat, relaxations of a supercell with a vacancy (111 atoms, 4 defect positions): 50 s on 16 vCPUs (AMD EPYC).", "r²SCAN relaxation in a fixed cell, 3 runs (18 k-points): from 64 s (112 atoms, 6 steps) to 1.8 min (111 atoms, spin-polarised, 5 steps) on 16 vCPUs (AMD EPYC), summing to 4.3 min.", "r²SCAN single point, 5 runs: from 46 s (16 atoms, 980 k-points) to 11 min (111 atoms, 140 k-points, spin-polarised) on 16 vCPUs (AMD EPYC), summing to 18 min.", "r²SCAN single point (16 atoms, 126 k-points): 16 s on 4 vCPUs (AMD EPYC).", "Together these used 6.2 vCPU-hours.", "Its runs, timed or not, include those on the perfect crystal, but not any shared ones behind its element's energy."]}}